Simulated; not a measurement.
{"formula": "CaYAgTe3", "space_group": "P2_1/m", "property": "refractive index and optical absorption", "method": {"name": "r²SCAN+rVV10 by independent particles, moved to HSE06's gap, without excitons, local fields, phonons or spin–orbit coupling", "program": "dft", "known_error": "In our tests on 54 crystals with direct gaps over 1.2 eV, it missed the refractive index measured below the gap by 3% on average, while Abbe numbers were about a quarter too high, and absorption near the edge was often only half the measured."}, "notes": ["If p, d or f levels of Te form a band edge, spin–orbit coupling mixes them, which can brighten a weak or forbidden transition, though not one that parity forbids, and can shrink the spread between polarisations.", "The onsets share the error of HSE06's gap. In our tests on 80 compounds of Cu or Ag, HSE06 missed the measured gap by 0.35 eV on average, and was usually too narrow.", "Coordinates of k are in the reciprocal axes of the conventional cell.", "The remaining notes are on the crystal's structure and ground state.", "r²SCAN+rVV10 puts Cu's and Ag's filled d levels too high, so such a compound's gap is typically 0.6 to 1.1 eV too narrow, and can close.", "With spin–orbit coupling a gap in r²SCAN+rVV10 is usually too narrow, so it needn't be nearer the real one than the gap without."], "caution": "Some of these results are doubtful; see the notes after them.", "values": {"refractive_index_at_long_wavelengths": 2.88, "electronic_permittivity": 8.32, "refractive_index_at_589_nm": 3.35, "refractive_index_at_589_nm_by_polarisation": {"at 5° from c": 3.24, "along b": 3.37, "nearly perpendicular to the bc plane": 3.43}, "birefringence_at_long_wavelengths": 0.06, "birefringence_at_589_nm": 0.19, "abbe_number": null, "onset_of_direct_absorption_at_1_per_μm_eV": 1.88, "onset_above_band_gap_eV": 0.72, "onset_of_direct_absorption_at_10_per_μm_eV": 2.69, "direct_absorption_at_589_nm_per_μm": 1.6, "efficiency_of_an_ideal_solar_cell_0.5_μm_thick_by_direct_absorption_percent": 17.5}, "structure": {"cell": {"a": 8.441, "b": 4.288, "c": 10.131, "beta": 103.37}, "sites": [["Ag", "2e", 0.0823, 0.25, 0.0829], ["Ca", "2e", 0.2095, 0.25, 0.7746], ["Y", "2e", 0.6811, 0.25, 0.6708], ["Te", "2e", 0.0704, 0.25, 0.356], ["Te", "2e", 0.5839, 0.25, 0.3526], ["Te", "2e", 0.7216, 0.25, 0.9793]], "relaxed_in": "r²SCAN+rVV10", "starting_structure": "a calculated one from the Alexandria database"}, "ground_state": {"method": "r²SCAN+rVV10", "program": "dft", "energy_above_hull_meV_per_atom": 6, "magnetic_order": "none"}, "notes_on_the_results": {"notes": ["Every transition is moved up by 0.36 eV, which makes the least direct gap 1.27 eV, as in HSE06. The band gap in HSE06 is 1.16 eV, and without phonons nothing is absorbed between the two.", "The transition across r²SCAN+rVV10's least direct gap, at a point near k = (0.01, 0, 0.33), is weak: its Kane energy 2|p|²/m is 0.05 eV, as a mean over polarisations. The first transition at that point whose mean Kane energy is 1 eV or more lies 0.95 eV higher.", "Direct absorption that is under 1 per μm, but can still matter in a thick piece, begins at the least direct gap of 1.27 eV.", "Some polarisation reaches 1 per μm at 1.53 eV, and at 2.22 eV all of them do, a spread of 0.69 eV. The first polarisation lies along b and the last along c, 90° apart.", "Up to 8 eV, the mean ε₂, smoothed, has a peak of 13 at 3.5 eV.", "Light of 589 nm lies above the direct gap, so the index there is the real part of a complex one, which we haven't tested and which can change fast with the wavelength. The mean index rises by 0.4040 from 656 to 486 nm, for an Abbe number of 5.8, which doesn't count, since the crystal absorbs at or near those wavelengths.", "Sunlight (AM1.5G) offers 41.8 mA/cm² above the band gap of 1.16 eV, of which a film 500 nm thick on a mirror, with no reflection at its front, absorbs 22.2 by direct transitions. With only the radiative loss of a perfect absorber with that gap, a film's efficiency would be 17.5%.", "Spin–orbit coupling, which is left out, narrows the least direct gap by 0.15 eV, and may move the onsets by as much."]}, "run_times": {"this_property": ["HSE06 single point with band energies (12 atoms, 48 k-points, bands at 3 k-points): 48 s on 16 vCPUs (AMD EPYC).", "HSE06 single point (12 atoms, 48 k-points): 3.6 min on 16 vCPUs (AMD EPYC).", "r²SCAN+rVV10 single point with independent-particle optics, 2 runs (12 atoms, 96 k-points): 27 s (1 k-point for the optics, 40 empty bands) and 7.2 min (83 empty bands) on 16 vCPUs (AMD EPYC).", "Together these used 3.2 vCPU-hours."]}}